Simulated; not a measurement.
{"formula": "V3Fe4Al", "space_group": "Pmmm", "property": "relaxed structure and formation energy", "method": {"name": "r²SCAN", "program": "dft", "known_error": "On magnetic metals in our tests, it missed measured formation enthalpies by 0.08 eV per atom and volumes by 2% on average. Its competing phases and elements may have used any of our builds. Put on one zero, their energies agreed within 0.13 meV per atom in nine of ten, but about one magnetic run in fifty ended in another state."}, "notes": ["A learned potential took the relaxation's first steps, and DFT finished it. No distortion of lower symmetry was looked for, except any that an order of spins or orbitals brings, so the crystal may be unstable against one.", "The hull is built from a list of measured and predicted phases of these elements, in the same method. Most of those were relaxed by a learned potential and then loosely by DFT, which in a few left the potential's cell as it was.", "In our tests the cohesive energies of 22 transition metals missed by 0.4 eV per atom on average, and a compound carries its elements' errors in proportion.", "The states at the Fermi level are averaged over about 0.1 eV.", "A label such as V1 counts that element's sites, in the structure's order.", "The formation energy is relative to bcc V, ferromagnetic bcc Fe and fcc Al.", "Our list of phases has no other structure of this formula, so none was compared.", "r²SCAN puts the magnetic metals Cr, Fe and Co too low in energy beside many of their compounds, so one that has been made can seem unstable, most of all where that element is among its competing phases. In our tests, the formation energies of CoSb, Co₂P, Zr₂Co, HfCo₂, FeGe, FeSi and Cr₃Si lay about 0.1 to 0.2 eV per atom above measured ones, but those of Pt's alloys with Cr or Fe (CrPt₃, FePt, FePt₃ and Fe₃Pt) lay about as far below.", "r²SCAN can give a metal moments that are too large, or that the real one lacks, and can choose the wrong order."], "caution": "Some of these results are doubtful; see the notes after them.", "structure": {"cell": {"a": 2.934, "b": 4.148, "c": 8.233}, "sites": [["V", "1a", 0, 0, 0], ["V", "2r", 0, 0.5, 0.2548], ["Fe", "1f", 0.5, 0.5, 0], ["Fe", "1h", 0.5, 0.5, 0.5], ["Fe", "2s", 0.5, 0, 0.2426], ["Al", "1c", 0, 0, 0.5]], "relaxed_in": "r²SCAN", "before_relaxation": {"source": "a calculated one from the Alexandria database", "space_group": "Pmmm", "cell": {"a": 2.877, "b": 4.048, "c": 8.063}, "sites": [["V", "1a", 0, 0, 0], ["V", "2r", 0, 0.5, 0.2531], ["Fe", "1f", 0.5, 0.5, 0], ["Fe", "1h", 0.5, 0.5, 0.5], ["Fe", "2s", 0.5, 0, 0.2458], ["Al", "1c", 0, 0, 0.5]]}}, "values": {"formation_energy_eV_per_atom": -0.104, "energy_above_hull_meV_per_atom": 93, "cohesive_energy_eV_per_atom": 4.64, "band_gap_eV": 0.0, "states_at_fermi_level_per_eV_per_atom": 0.95, "unenhanced_sommerfeld_coefficient_mJ_per_K2_per_mol_of_atoms": 2.23, "density_g_per_cm3": 6.68, "volume_Å3_per_atom": 12.53, "magnetic_order": "ferrimagnetic", "kind_of_order_is_decided_in_this_method": false, "net_moment_μB_per_formula_unit": 3.76, "dimensions_of_bonding": 3, "is_polar": false, "nearest_neighbours_Å": {"V–Fe": 2.48, "Fe–Al": 2.54}, "neighbours": {"V1": "8 Fe (4 at 2.48 and 4 at 2.54 Å) and 6 V (2 at 2.93 and 4 at 2.95 Å)", "V2": "8 Fe (2 at 2.50, 4 at 2.54 and 2 at 2.56 Å), 2 Al at 2.89 Å and 4 V (2 at 2.93 and 2 at 2.95 Å)", "Fe1": "8 V (4 at 2.54 and 4 at 2.56 Å) and 6 Fe (4 at 2.88 and 2 at 2.93 Å)", "Fe2": "4 V at 2.50 Å, 4 Al at 2.54 Å and 6 Fe (2 at 2.93 and 4 at 2.97 Å)", "Fe3": "6 V (2 at 2.48 and 4 at 2.54 Å), 2 Al at 2.58 Å and 6 Fe (2 at 2.88, 2 at 2.93 and 2 at 2.97 Å)", "Al": "8 Fe (4 at 2.54 and 4 at 2.58 Å), 4 V at 2.89 Å and 2 Al at 2.93 Å"}, "lowest_mixture_of_other_formulas": [{"formula": "VFe2", "space_group": "I4/mmm", "share_of_atoms": 0.5, "formation_energy_eV_per_atom": -0.127, "structure_is_by_analogy": true}, {"formula": "Fe2VAl", "space_group": "Fm-3m", "share_of_atoms": 0.333, "formation_energy_eV_per_atom": -0.264, "structure_is_from": "the Materials Project"}, {"formula": "V3Al", "space_group": "Fm-3m", "share_of_atoms": 0.167, "formation_energy_eV_per_atom": -0.278, "structure_is_from": "our own calculations"}], "energy_above_that_mixture_meV_per_atom": 93}, "notes_on_the_results": {"notes": ["The magnetic order is undecided, since the lowest states are too close to rank with confidence."]}, "run_times": {"relaxation_and_ground_state": ["The learned potential PET-OMat, first guess at the structure, which DFT may not use (8 atoms): 7 s on 4 vCPUs (AMD EPYC).", "r²SCAN single point, 3 runs (8 atoms, spin-polarised): from 51 s (420 k-points, light settings) to 69 s (96 k-points) on 4 vCPUs (AMD EPYC), summing to 3.0 min.", "r²SCAN relaxation, 5 runs (spin-polarised): from 23 s (8 atoms, 324 k-points, 12 steps) to 55 s (8 atoms, 420 k-points, 16 steps) on 16 vCPUs (AMD EPYC), summing to 3.1 min.", "r²SCAN single point, 44 runs (8 atoms, light settings): from 12 s (448 k-points) to 90 s (448 k-points, spin-polarised) on 4 vCPUs (AMD EPYC), summing to 25 min.", "r²SCAN single point, 26 runs (spin-polarised): from 13 s (16 atoms, 240 k-points, light settings) to 74 s (16 atoms, 256 k-points, light settings) on 16 vCPUs (AMD EPYC), summing to 13 min.", "r²SCAN single point with band energies (8 atoms, 864 k-points, bands at 350 k-points, spin-polarised): 21 s on 16 vCPUs (AMD EPYC).", "Together these used 6.2 vCPU-hours."]}}